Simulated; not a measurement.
{"material": "I4/mmm Pt₂Si(101) on Pnma Co₂Si(001)", "family": "joints between two conductors", "design": {"substrate": "Co2Si", "film": "Pt2Si", "fit": 1}, "method": "One abrupt interface between two stoichiometric slabs in vacuum, at 0 K, with the film strained to the substrate. Indices are on the axes of each space group's standard setting. Each crystal was relaxed beforehand in r²SCAN+rVV10 in VASP. The learned potential PET-MAD ranked its faces and endings, and with D3 chose the arrangement, and but for magnetic metals and some other magnets set the film's thinning and inner displacements and each slab's far face, which DFT holds as they are. r²SCAN+rVV10 in our DFT code (PAW, 480 eV, dipole correction) relaxed up to 6 Å on each side of the interface, and the same atoms of each slab alone, for up to three pairs of endings. The values are those of the pair with the highest work of separation less the cost of its two cuts, which is the potential's less what the bare slabs gain in DFT.", "check_against_measurements": {"summary": "The works were compared with published values for 30 pairs. The 6 pairs of solid elements, whose values rest on estimated surface energies, were 0.27 J/m² off (root mean square), but the 24 of a metal on a carbide, nitride or boride, mostly measured as liquid drops and then raised by 28% (the median by which the solid metals' calculated surface energies exceed their liquids' measured surface tensions), were 1.3 J/m² too high on average, and their differences hardly beat predicting none (1.15 against 1.26 J/m²). The work functions of 41 faces, nearly all of elements, were 0.31 eV off, and 0.11 eV too low on average. Works between other compounds, and the distance, are unchecked. About a fifth of the library was added after this comparison: most of its magnets, ordered alloys and semimetals, every crystal of over 24 atoms, and those with Pr, Nd or a noble gas.", "properties": {"work of separation": {"bar": "missed, with an error in a change of 1.18 J/m², against a bar of 0.45 and 1.44 for predicting no change", "least_change_taken_as_resolved": "1.45 J/m²"}, "contact potential": {"bar": "missed, with an error in a change of 0.41 eV, against a bar of 0.30 and 0.82 for predicting no change", "least_change_taken_as_resolved": "0.45 eV"}}}, "warnings": ["Co₂Si is taken to have no magnetic order, and so has no spin here, whether or not r²SCAN would give it a moment.", "Nothing tests how far the two crystals would react in time, or whether this interface could be grown. Other faces, endings or oxygen contents can give very different values."], "substrate": {"formula": "Co2Si", "space_group": "Pnma", "lattice_lengths_A": [4.798, 3.659, 6.982], "face": "(001)", "cells_in_the_ending": 1, "outer_planes_before_relaxing": "CoSi, Co at 1.1 Å, Co at 1.5 Å, CoSi at 2.4 Å", "on_the_relaxed_bare_face": "each element's outermost atom lies at a depth of 0.0 Å for Co and 0.2 Å for Si", "bare_work_function_eV": 4.79}, "film": {"formula": "Pt2Si", "space_group": "I4/mmm", "lattice_lengths_A": [3.938, 3.938, 5.954], "face": "(101)", "cells_in_the_ending": 1, "outer_planes_before_relaxing": "Pt, Si at 0.8 Å, Pt at 1.6 Å", "on_the_relaxed_bare_face": "each element's outermost atom lies at a depth of 0.0 Å for Pt and 0.5 Å for Si", "note": "The lattice lengths are the unstrained crystal's, and the bare levels the strained film's.", "bare_work_function_eV": 5.08}, "fit": "5 cells of Pt₂Si(101) on 4 of Co₂Si(001), with [10-1] along [010], in 70.2 Å² and 156 atoms; the film is strained by +2.5% and −2.5% in the plane and +0.5% along its normal", "values": {"work_of_separation_J_per_m2": 3.37, "shortest_distance_across_A": 2.31, "contact_potential_eV": 0.29}, "standard_errors": {}, "definitions": {"work_of_separation_J_per_m2": "The energy to part the interface into two relaxed slabs, with the film still strained.", "shortest_distance_across_A": "The shortest distance between an atom of the substrate and one of the film.", "contact_potential_eV": "The film's work function less the substrate's, on the bare faces that join."}, "search": ["the learned potential PET-MAD, with D3's dispersion, relaxed 32 placings, and has a work of separation of 3.75 J/m² for this one", "Co₂Si ends, before relaxing and in one cell of its face, in CoSi, Co at 1.1 Å, Co at 1.5 Å, CoSi at 2.4 Å", "Pt₂Si ends, before relaxing and in one cell of its face, in Pt, Si at 0.8 Å, Pt at 1.6 Å"], "other_endings": [], "bonding": "shortest distance across 2.31 Å (Si–Co, the film's atom first); contacts within 1.17 times their covalent radii and 0.7 Å of both atoms' shortest: Si–Co 4.3 per nm² at 2.31–2.45 Å, Pt–Si 8.5 per nm² at 2.44–2.69 Å, Pt–Co 25.6 per nm² at 2.47–2.99 Å", "structure": {"cell_A": [[-7.319, 0.0, 0.0], [-3.659, -9.595, 0.0], [0.0, 0.0, 40.32]], "symbols": "Co Si Co Co Si Co Co Si Co Co Si Co Co Si Co Co Si Co Co Si Co Co Si Co Co Si Co Co Si Co Co Si Co Co Si Co Co Si Co Co Si Co Co Si Co Co Si Co Co Si Co Co Si Co Co Si Co Co Si Co Co Si Co Co Si Co Co Si Co Co Si Co Co Si Co Co Si Co Co Si Co Co Si Co Co Si Co Co Si Co Co Si Co Co Si Co Pt Si Pt Pt Si Pt Pt Si Pt Pt Si Pt Pt Si Pt Pt Si Pt Pt Si Pt Pt Si Pt Pt Si Pt Pt Si Pt Pt Si Pt Pt Si Pt Pt Si Pt Pt Si Pt Pt Si Pt Pt Si Pt Pt Si Pt Pt Si Pt Pt Si Pt Pt Si Pt", "substrate_atoms": 96, "positions_from_the_learned_potential_A": [[-6.4, -3.4, 7.46], [-6.41, -1.07, 7.61], [-4.58, -4.61, 8.37], [-4.58, -2.18, 8.73], [-6.41, -3.29, 9.64], [-6.4, -0.82, 9.9], [-4.58, -3.99, 10.74], [-4.57, -1.47, 11.03], [-6.4, -2.58, 11.84], [-6.4, -0.18, 12.28], [-4.57, -3.84, 13.04], [-4.57, -1.57, 13.33], [-6.4, -3.22, 14.23], [-6.4, -0.95, 14.52], [-4.57, -4.62, 15.28], [-4.58, -2.22, 15.72], [-6.4, -3.3, 16.54], [-6.41, -0.81, 16.85], [-4.59, -3.97, 17.65], [-4.58, -1.48, 17.96], [-6.38, -2.58, 18.92], [-6.38, -0.19, 19.37], [-4.61, -3.83, 19.87], [-4.38, -1.57, 20.28], [-2.75, -3.4, 7.46], [-2.75, -1.07, 7.61], [-8.24, -4.61, 8.37], [-0.92, -2.18, 8.73], [-2.75, -3.29, 9.64], [-2.75, -0.82, 9.9], [-8.24, -3.99, 10.74], [-0.91, -1.47, 11.03], [-2.74, -2.58, 11.84], [-2.74, -0.18, 12.28], [-8.23, -3.84, 13.04], [-0.91, -1.57, 13.33], [-2.74, -3.22, 14.23], [-2.74, -0.95, 14.52], [-8.24, -4.61, 15.28], [-0.91, -2.21, 15.73], [-2.74, -3.35, 16.51], [-2.74, -0.84, 16.79], [-8.22, -3.97, 17.65], [-0.9, -1.48, 17.99], [-2.74, -2.62, 18.75], [-2.76, -0.2, 19.08], [-8.18, -3.76, 19.88], [-1.09, -1.47, 20.26], [-6.4, -8.19, 7.46], [-6.41, -5.86, 7.61], [-4.58, -9.41, 8.37], [-4.58, -6.98, 8.73], [-6.41, -8.09, 9.64], [-6.4, -5.62, 9.9], [-4.58, -8.78, 10.74], [-4.57, -6.27, 11.03], [-6.4, -7.37, 11.84], [-6.4, -4.98, 12.28], [-4.57, -8.64, 13.04], [-4.57, -6.37, 13.33], [-6.4, -8.02, 14.23], [-6.4, -5.75, 14.52], [-4.57, -9.42, 15.29], [-4.58, -7.02, 15.72], [-6.4, -8.14, 16.54], [-6.41, -5.6, 16.8], [-4.57, -8.78, 17.67], [-4.58, -6.27, 17.92], [-6.4, -7.4, 18.8], [-6.42, -5.02, 19.19], [-4.64, -8.57, 19.92], [-4.56, -6.26, 20.2], [-10.06, -8.19, 7.46], [-2.75, -5.86, 7.61], [-8.24, -9.41, 8.37], [-8.24, -6.98, 8.73], [-10.06, -8.09, 9.64], [-2.75, -5.62, 9.9], [-8.24, -8.78, 10.74], [-8.23, -6.27, 11.03], [-10.06, -7.37, 11.84], [-2.74, -4.98, 12.28], [-8.23, -8.64, 13.04], [-8.23, -6.37, 13.33], [-10.06, -8.02, 14.23], [-2.74, -5.75, 14.52], [-8.24, -9.41, 15.29], [-8.23, -7.01, 15.73], [-10.07, -8.13, 16.52], [-2.74, -5.62, 16.81], [-8.25, -8.78, 17.68], [-8.23, -6.28, 17.97], [-10.08, -7.38, 18.8], [-2.72, -4.99, 19.17], [-8.18, -8.6, 19.93], [-8.27, -6.36, 20.26], [-9.21, -5.63, 32.86], [-7.94, -3.71, 32.37], [-3.13, -3.71, 31.41], [-8.04, -3.71, 29.84], [-3.11, -3.71, 28.99], [-9.15, -5.63, 28.18], [-2.97, -3.71, 26.54], [-9.02, -5.65, 25.7], [-7.76, -3.72, 24.94], [-8.97, -5.61, 23.18], [-7.7, -7.5, 22.3], [-2.71, -3.59, 21.45], [-5.55, -3.71, 32.86], [-4.28, -1.79, 32.37], [-6.79, -1.79, 31.41], [-4.38, -1.79, 29.84], [-6.76, -1.79, 28.99], [-5.49, -3.71, 28.18], [-6.63, -1.79, 26.54], [-5.34, -3.73, 25.74], [-4.09, -1.77, 24.94], [-5.21, -3.71, 23.34], [-3.98, -5.61, 22.34], [-6.41, -1.82, 21.7], [-1.89, -1.79, 32.86], [-4.28, -9.46, 32.37], [-6.79, -9.46, 31.41], [-4.38, -9.46, 29.84], [-6.76, -9.46, 28.99], [-1.83, -1.79, 28.18], [-6.63, -9.46, 26.54], [-1.69, -1.77, 25.75], [-4.06, -9.47, 24.87], [-1.64, -1.82, 23.32], [-7.64, -3.67, 22.54], [-6.49, -9.49, 21.63], [-9.21, -9.46, 32.86], [-7.94, -7.54, 32.37], [-3.13, -7.54, 31.41], [-8.04, -7.54, 29.84], [-3.11, -7.54, 28.99], [-9.15, -9.46, 28.18], [-2.97, -7.54, 26.54], [-9.01, -9.43, 25.72], [-7.71, -7.51, 24.83], [-8.92, -9.43, 23.29], [-4.02, -1.8, 22.53], [-10.19, -7.7, 21.51], [-5.55, -7.55, 32.86], [-4.28, -5.63, 32.37], [-6.79, -5.63, 31.41], [-4.38, -5.63, 29.84], [-6.76, -5.62, 28.99], [-5.49, -7.54, 28.18], [-6.63, -5.63, 26.54], [-5.35, -7.54, 25.7], [-4.03, -5.65, 24.85], [-5.26, -7.56, 23.25], [-4.06, -9.56, 22.4], [-6.44, -5.54, 21.75]], "relaxed_positions_A": [[-6.4, -3.4, 7.46], [-6.41, -1.07, 7.61], [-4.58, -4.61, 8.37], [-4.58, -2.18, 8.73], [-6.41, -3.29, 9.64], [-6.4, -0.82, 9.9], [-4.58, -3.99, 10.74], [-4.57, -1.47, 11.03], [-6.4, -2.58, 11.84], [-6.4, -0.18, 12.28], [-4.57, -3.84, 13.04], [-4.57, -1.57, 13.33], [-6.4, -3.22, 14.23], [-6.4, -0.95, 14.52], [-4.57, -4.6, 15.3], [-4.58, -2.2, 15.74], [-6.4, -3.31, 16.55], [-6.41, -0.81, 16.85], [-4.6, -3.97, 17.66], [-4.58, -1.47, 18.0], [-6.37, -2.61, 18.94], [-6.37, -0.21, 19.41], [-4.59, -3.85, 19.9], [-4.39, -1.61, 20.32], [-2.75, -3.4, 7.46], [-2.75, -1.07, 7.61], [-8.24, -4.61, 8.37], [-0.92, -2.18, 8.73], [-2.75, -3.29, 9.64], [-2.75, -0.82, 9.9], [-8.24, -3.99, 10.74], [-0.91, -1.47, 11.03], [-2.74, -2.58, 11.84], [-2.74, -0.18, 12.28], [-8.23, -3.84, 13.04], [-0.91, -1.57, 13.33], [-2.74, -3.22, 14.23], [-2.74, -0.95, 14.52], [-8.24, -4.6, 15.3], [-0.91, -2.2, 15.74], [-2.74, -3.35, 16.53], [-2.74, -0.84, 16.81], [-8.21, -3.96, 17.68], [-0.89, -1.47, 18.03], [-2.74, -2.63, 18.77], [-2.74, -0.21, 19.1], [-8.16, -3.81, 19.93], [-1.09, -1.52, 20.28], [-6.4, -8.19, 7.46], [-6.41, -5.86, 7.61], [-4.58, -9.41, 8.37], [-4.58, -6.98, 8.73], [-6.41, -8.09, 9.64], [-6.4, -5.62, 9.9], [-4.58, -8.78, 10.74], [-4.57, -6.27, 11.03], [-6.4, -7.37, 11.84], [-6.4, -4.98, 12.28], [-4.57, -8.64, 13.04], [-4.57, -6.37, 13.33], [-6.4, -8.02, 14.23], [-6.4, -5.75, 14.52], [-4.57, -9.4, 15.3], [-4.58, -7.0, 15.73], [-6.41, -8.15, 16.55], [-6.41, -5.61, 16.8], [-4.57, -8.78, 17.7], [-4.57, -6.26, 17.97], [-6.39, -7.43, 18.82], [-6.4, -5.02, 19.19], [-4.63, -8.57, 19.96], [-4.55, -6.27, 20.23], [-10.06, -8.19, 7.46], [-2.75, -5.86, 7.61], [-8.24, -9.41, 8.37], [-8.24, -6.98, 8.73], [-10.06, -8.09, 9.64], [-2.75, -5.62, 9.9], [-8.24, -8.78, 10.74], [-8.23, -6.27, 11.03], [-10.06, -7.37, 11.84], [-2.74, -4.98, 12.28], [-8.23, -8.64, 13.04], [-8.23, -6.37, 13.33], [-10.06, -8.02, 14.23], [-2.74, -5.75, 14.52], [-8.23, -9.4, 15.31], [-8.23, -7.0, 15.74], [-10.07, -8.13, 16.54], [-2.74, -5.63, 16.82], [-8.26, -8.77, 17.71], [-8.23, -6.27, 18.01], [-10.07, -7.4, 18.83], [-2.7, -4.99, 19.18], [-8.18, -8.61, 19.98], [-8.25, -6.37, 20.28], [-9.25, -5.62, 32.95], [-7.99, -3.7, 32.46], [-3.18, -3.7, 31.49], [-8.09, -3.7, 29.93], [-3.15, -3.7, 29.07], [-9.19, -5.62, 28.26], [-3.02, -3.7, 26.63], [-9.06, -5.65, 25.77], [-7.81, -3.72, 25.03], [-8.96, -5.61, 23.22], [-7.67, -7.51, 22.37], [-2.71, -3.59, 21.49], [-5.59, -3.7, 32.95], [-4.33, -1.78, 32.46], [-6.83, -1.78, 31.49], [-4.43, -1.78, 29.93], [-6.81, -1.78, 29.07], [-5.54, -3.7, 28.26], [-6.68, -1.78, 26.63], [-5.39, -3.72, 25.81], [-4.12, -1.76, 25.01], [-5.21, -3.7, 23.38], [-3.97, -5.6, 22.38], [-6.43, -1.78, 21.73], [-1.93, -1.78, 32.95], [-4.33, -9.45, 32.46], [-6.83, -9.45, 31.49], [-4.43, -9.45, 29.93], [-6.81, -9.45, 29.07], [-1.88, -1.78, 28.26], [-6.68, -9.45, 26.63], [-1.74, -1.76, 25.81], [-4.1, -9.46, 24.96], [-1.64, -1.81, 23.36], [-7.61, -3.66, 22.64], [-6.48, -9.51, 21.65], [-9.25, -9.45, 32.95], [-7.99, -7.53, 32.46], [-3.18, -7.54, 31.49], [-8.09, -7.53, 29.93], [-3.15, -7.53, 29.07], [-9.19, -9.45, 28.26], [-3.02, -7.53, 26.63], [-9.04, -9.41, 25.79], [-7.73, -7.5, 24.9], [-8.91, -9.43, 23.34], [-4.01, -1.8, 22.59], [-10.18, -7.71, 21.54], [-5.59, -7.54, 32.95], [-4.33, -5.62, 32.46], [-6.83, -5.62, 31.49], [-4.43, -5.62, 29.93], [-6.81, -5.61, 29.07], [-5.54, -7.54, 28.26], [-6.68, -5.62, 26.63], [-5.39, -7.53, 25.77], [-4.06, -5.64, 24.92], [-5.25, -7.55, 23.29], [-4.04, -9.54, 22.51], [-6.45, -5.53, 21.78]], "largest_force_eV_per_A": 0.017}, "notes_on_the_results": {"warnings": ["Co₂Si relaxed to a volume 6% under that of the measured structure from which it started."]}, "run_times": ["structure search with the learned potential PET-MAD and D3 (156 atoms): 250 s on 16 vCPUs (AMD EPYC).", "r²SCAN+rVV10 relaxation of a slab in our DFT code, 3 runs (60 to 156 atoms): 36 to 362 s each on 16 vCPUs (AMD EPYC).", "r²SCAN+rVV10 single point of a slab in our DFT code, 3 runs (60 to 156 atoms): 89 to 821 s each on 16 vCPUs (AMD EPYC, Intel Xeon)."]}